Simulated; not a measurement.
{"formula": "Sr4(CN2)N2", "space_group": "Pnma", "property": "dielectric response", "method": {"name": "r²SCAN perturbation theory, at 0 K", "program": "dft", "known_error": "In our tests against measurements, in r²SCAN, electronic permittivities of main-group and closed-shell compounds were typically 4% too high (65 crystals), and static ones under 20 were 4% off (85, mostly measured at room temperature)."}, "notes": ["The indices and the reflectance, at normal incidence, hold well below the gap and above the vibrations, and the polarisability is by Clausius and Mossotti's relation. A single permittivity is a mean over directions, and the single index and the reflectance follow from the mean electronic permittivity. The principal indices are listed lowest first, and the birefringence is their spread.", "Tensors have x along a and y in the plane of a and b, and a Born tensor is that of the atom at its site's listed position, with a row for each direction of the field. An element's sites are numbered in the structure's order.", "The listed frequencies are harmonic, at Γ and transverse, with each degenerate set given once. Stability away from Γ wasn't calculated.", "The remaining notes are on the crystal's structure and ground state.", "The gap in r²SCAN is typically 20 to 30% too narrow, by our tests."], "structure": {"cell": {"a": 12.27, "b": 3.815, "c": 14.417}, "sites": [["Sr", "4c", 0.0946, 0.25, 0.185], ["Sr", "4c", 0.1591, 0.25, 0.7607], ["Sr", "4c", 0.3752, 0.25, 0.4674], ["Sr", "4c", 0.3866, 0.25, 0.9028], ["C", "4c", 0.3515, 0.25, 0.097], ["N", "4c", 0.013, 0.25, 0.8795], ["N", "4c", 0.2204, 0.25, 0.3302], ["N", "4c", 0.2598, 0.25, 0.0622], ["N", "4c", 0.4448, 0.25, 0.1298]], "relaxed_in": "r²SCAN", "starting_structure": "a measured one from the Crystallography Open Database"}, "values": {"static_permittivity": 18.6, "electronic_permittivity": 4.84, "ionic_permittivity": 13.8, "refractive_index": 2.2, "principal_refractive_indices": [2.16, 2.184, 2.253], "birefringence": 0.093, "reflectance_below_the_gap": 0.14, "electronic_polarisability_Å3_per_formula_unit": 22.6, "static_permittivity_tensor": [[17.5, 0, 0], [0, 16.8, 0], [0, 0, 21.5]], "electronic_permittivity_tensor": [[5.07, 0, 0], [0, 4.77, 0], [0, 0, 4.67]], "born_charges_e": [{"site": "Sr1", "mean": 2.12, "tensor": [[2.44, 0, 0.03], [0, 1.91, 0], [0.44, 0, 2.0]]}, {"site": "Sr2", "mean": 2.08, "tensor": [[2.05, 0, -0.2], [0, 2.35, 0], [0, 0, 1.84]]}, {"site": "Sr3", "mean": 2.42, "tensor": [[2.41, 0, 0.21], [0, 2.33, 0], [-0.03, 0, 2.52]]}, {"site": "Sr4", "mean": 2.33, "tensor": [[2.28, 0, -0.21], [0, 2.59, 0], [-0.04, 0, 2.14]]}, {"site": "C", "mean": 1.07, "tensor": [[3.21, 0, 1.67], [0, -0.47, 0], [1.97, 0, 0.46]]}, {"site": "N1", "mean": -3.09, "tensor": [[-3.17, 0, 0.5], [0, -3.18, 0], [-0.12, 0, -2.92]]}, {"site": "N2", "mean": -3.03, "tensor": [[-3.02, 0, -0.16], [0, -3.59, 0], [-0.2, 0, -2.49]]}, {"site": "N3", "mean": -1.96, "tensor": [[-3.05, 0, -0.72], [0, -0.86, 0], [-0.98, 0, -1.98]]}, {"site": "N4", "mean": -1.93, "tensor": [[-3.15, 0, -0.49], [0, -1.1, 0], [-0.98, 0, -1.56]]}], "infrared_active_frequencies_cm-1": [36, 61, 81, 84, 91, 92, 98, 99, 103, 109, 116, 121, 129, 129, 146, 148, 153, 162, 171, 187, 191, 201, 201, 241, 256, 263, 285, 291, 324, 332, 359, 403, 423, 441, 455, 646, 676, 676, 1266, 1266, 2026, 2026], "permittivity_that_each_adds": [2.83, 0.08, 0.04, 0.01, 0.15, 0.0, 0.2, 0.67, 0.57, 0.06, 0.13, 0.51, 1.14, 0.2, 0.06, 0.39, 1.09, 0.3, 0.08, 0.01, 0.31, 0.05, 0.05, 0.62, 0.03, 1.07, 0.61, 0.73, 0.9, 0.48, 0.15, 0.12, 0.01, 0.06, 0.0, 0.0, 0.0, 0.0, 0.0, 0.0, 0.01, 0.05], "other_optical_frequencies_cm-1": [33, 44, 46, 51, 62, 64, 72, 82, 89, 92, 95, 96, 99, 99, 99, 101, 108, 109, 112, 113, 114, 117, 121, 122, 127, 129, 130, 136, 140, 142, 151, 159, 163, 170, 182, 191, 196, 198, 241, 250, 261, 262, 263, 293, 325, 329, 329, 336, 360, 401, 413, 418, 422, 453, 646, 646, 646, 677, 678, 1266, 1266, 2022, 2031], "highest_polar_longitudinal_frequency_cm-1": 2059}, "ground_state": {"method": "r²SCAN", "program": "dft", "energy_above_hull_meV_per_atom": 0, "magnetic_order": "none"}, "notes_on_the_results": {"notes": ["Of the 13.8 that the ions add to the mean permittivity, 2.83 comes from the vibration at 36 cm⁻¹ (kinetic energy 71% Sr and 23% N) and 1.14 from that at 129 cm⁻¹ (60% N, 24% C and 16% Sr). The polar vibrations' mean frequency, weighted by what each adds and taken over inverse squares, is 73 cm⁻¹.", "The lowest optical vibration's kinetic energy is 90% Sr, and the highest one's 70% C and 30% N.", "The structure's symmetry forbids piezoelectricity."]}, "run_times": {"this_property": ["r²SCAN DFPT Γ-point phonons, permittivity and Born charges with their ground state (36 atoms, 24 k-points, further k-points of its own for the field's response): 3.0 min on 16 vCPUs (AMD EPYC).", "r²SCAN DFPT Γ-point phonons with their ground state (36 atoms, 108 k-points): 5.3 min on 16 vCPUs (AMD EPYC).", "Together these used 2.2 vCPU-hours."]}}